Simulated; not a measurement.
{"formula": "SrZnMnSe3", "space_group": "Cmcm", "property": "magnetic ordering temperature, exchange couplings and magnons", "method": {"name": "r²SCAN fit to collinear orders' energies, with a classical Monte Carlo", "program": "The DFT code and UppASD 6.0.2", "known_error": "On insulators in our tests, it came within a quarter of the measured ordering temperature for 8 of 17, and was mostly too high."}, "notes": ["These values belong to the calculated collinear order, which may well not be the real one, and another order would have others.", "The couplings are from the energies of collinear orders, with the relaxed crystal held. 17 runs were made, in cells of up to 36 atoms. The k-meshes have 45 to 120 points.", "The model leaves out anisotropy, which can hold a collinear order against a small gain.", "The Curie–Weiss temperature is much rougher than an ordering temperature, and can have the wrong sign where couplings compete.", "A coupling's neighbours are the number of such pairs that an atom of its first site has, on average.", "With the same couplings, quantum spins S would have mean-field and Curie–Weiss temperatures (S + 1)/S times as large as these classical ones.", "For Cr, Mn, Fe and Ni, r²SCAN's couplings are about 1.2 to 2.2 times too strong (judging by Alaei et al., arXiv:2504.15764). Classical spins order too low, which partly hides that in the temperature.", "The remaining notes are on the crystal's structure and ground state.", "r²SCAN can choose the wrong magnetic order, or give one to a crystal that really has none."], "caution": "Some of these results are doubtful; see the notes after them.", "structure": {"cell": {"a": 4.03, "b": 13.583, "c": 10.406}, "sites": [["Sr", "4c", 0, 0.2429, 0.25], ["Zn", "4c", 0, 0.5263, 0.25], ["Mn", "4a", 0, 0, 0], ["Se", "4c", 0, 0.9203, 0.25], ["Se", "8f", 0, 0.3688, 0.5616]], "relaxed_in": "r²SCAN", "starting_structure": "a calculated one from the Open Quantum Materials Database"}, "values": {"neel_temperature_K": null, "mean_field_temperature_K": null, "curie_weiss_temperature_K": -66, "model_keeps_the_order": false, "magnon_bandwidth_meV": null, "mean_spins_with_what_they_induce_μB": {"Mn": 5.0}, "chief_couplings": [{"pair": "Mn–Mn", "distance_Å": 4.03, "neighbours": 2, "spins": "parallel", "J_meV": 1.48}, {"pair": "Mn–Mn", "distance_Å": 5.2, "neighbours": 2, "spins": "opposed", "J_meV": -6.81}, {"pair": "Mn–Mn", "distance_Å": 6.58, "neighbours": 4, "spins": "opposed", "J_meV": -0.57}, {"pair": "Mn–Mn", "distance_Å": 7.08, "neighbours": 4, "spins": "opposed", "J_meV": -0.33}, {"pair": "Mn–Mn", "distance_Å": 8.06, "neighbours": 2, "spins": "parallel", "J_meV": -0.9}, {"pair": "Mn–Mn", "distance_Å": 10.48, "neighbours": 8, "spins": "parallel", "J_meV": -0.12}]}, "ground_state": {"method": "r²SCAN", "program": "dft", "energy_above_hull_meV_per_atom": 86, "magnetic_order": "antiferromagnetic"}, "notes_on_the_results": {"notes": ["They are fitted to E = −Σ J e·e over pairs of unit vectors, so a positive J favours parallel spins. There are 6 couplings, out to 10.5 Å, which take in those of longer bonds. The fit misses the energies by 0.08 meV per spin, where those energies span 17 meV per spin.", "All of one atom's couplings add up to: Mn +17.4 meV. In such a sum each counts as positive where it favours this order. In the model, parallel spins lie 17 meV per spin above this order, with the structure held.", "Cooled in UppASD, the model ends in a spiral or canted state, 0.43 meV per spin below this order. That gain is 4.8% of the cooled state's energy. In that state the Mn–Mn pairs at 4.03 Å that are parallel in this order have a mean cosine of +0.55, and the Mn–Mn pairs at 8.06 Å that are parallel in this order have a mean cosine of −0.40.", "In a classical Monte Carlo (UppASD) the cooled state orders at 33 K, against 71 K in mean field. Since that state isn't the collinear order that was calculated, neither of its temperatures is given as a value.", "The remaining notes are on the crystal's structure and ground state.", "Without a U, the gap in r²SCAN of a compound with moments on an open d shell can be several times too narrow."]}, "run_times": {"this_property": ["r²SCAN single point, 17 runs (spin-polarised): from 73 s (24 atoms, 60 k-points) to 25 min (36 atoms, 45 k-points) on 4 vCPUs (Intel Xeon), summing to 91 min.", "UppASD, classical Heisenberg Monte Carlo temperature scan with the model's ground state (4 spins and 44 couplings per cell, supercells of some thousands of spins): 39 s on 16 vCPUs (Intel Xeon).", "Together these used 6.2 vCPU-hours."]}}